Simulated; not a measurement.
{"formula": "Y2AgBiO6", "space_group": "R3", "property": "piezoelectric response", "method": {"name": "r²SCAN, from the Berry phases and stresses of strained cells, the Born charges and the vibrations at Γ, at 0 K", "program": "dft", "known_error": "In our tests of r²SCAN on three crystals like wurtzite, d₃₃ was 2 to 20% from the measured one, and a soft crystal's coefficients, or those whose electrons' and atoms' parts largely cancel, can be much further off."}, "notes": ["The coefficients are the independent ones of one domain, in Voigt's notation, with x along a and y in the plane of a and b. e is for a held strain, and d for a free crystal. Both change sign in the inverted crystal.", "The values leave out spin–orbit coupling.", "The remaining notes are on the crystal's structure and ground state.", "r²SCAN puts Cu's and Ag's filled d levels too high, so such a compound's gap is typically 0.8 to 1.5 eV too narrow, and can close."], "caution": "Some of these results are doubtful; see the notes after them.", "values": {"largest_longitudinal_e_C_per_m2": 1.46, "largest_longitudinal_d_pC_per_N": 13.3, "largest_shear_d_pC_per_N": 11.1, "size_of_hydrostatic_d_pC_per_N": 13.4, "largest_longitudinal_g_mV_m_per_N": 78.8, "largest_thickness_coupling_k2_percent": 11.5, "largest_shear_thickness_coupling_k2_percent": 3.0, "largest_clamped_film_e31f_C_per_m2": 0.61, "largest_harvesting_figure_GPa": 2.9, "e_C_per_m2": {"e11": -0.06, "e14": 0.11, "e15": 0.07, "e22": 0.0, "e31": -0.83, "e33": -1.46}, "d_pC_per_N": {"d11": -0.8, "d14": 2.9, "d15": 2.0, "d22": -0.1, "d31": 0.0, "d33": -13.3}, "elastic_constants_GPa": {"C11": 191, "C12": 113, "C13": 61.3, "C33": 110, "C44": 37.6, "C14": -1.1, "C15": 2.6}}, "structure": {"cell": {"a": 5.77, "c": 15.397}, "sites": [["Ag", "3a", 0, 0, 0], ["Y", "3a", 0, 0, 0.2387], ["Y", "3a", 0, 0, 0.7481], ["Bi", "3a", 0, 0, 0.5428], ["O", "9b", 0.0186, 0.3372, 0.1476], ["O", "9b", 0.076, 0.7011, 0.3039]], "relaxed_in": "r²SCAN", "starting_structure": "a calculated one from the Alexandria database"}, "ground_state": {"method": "r²SCAN", "program": "dft", "energy_above_hull_meV_per_atom": 82, "magnetic_order": "none"}, "notes_on_the_results": {"notes": ["The longitudinal e is largest in size along c, at −1.46 C/m². Of that, +0.07 comes from the electrons with the atoms held, and −1.53 from the atoms' shifts, to which the vibration at 211 cm⁻¹ (66% Y and 32% O, by kinetic energy) gives −1.13.", "A plate's most nearly longitudinal thickness vibration has a coupling k² of up to 11.5%, with the plate's normal along c. Along it, the static permittivity with the cell held is 16.8, and the stiffness against stretching is 110 GPa. A shear thickness vibration's k² is up to 3.0%, with the normal along (x, y, z) = (0.37, 0.45, 0.81). Its motion is along (x, y, z) = (−0.34, −0.64, 0.68), with an e of 0.41 C/m² in size and a stiffness at zero field of 40.3 GPa. The static permittivity along that normal is 15.4.", "In a film that its substrate holds in the plane, the transverse coefficient e₃₁,f, which is the charge on its faces for a stretch in the plane, is up to 0.61 C/m² in size, with the film's normal along (x, y, z) = (0.00, 0.78, 0.62). With that normal, e₃₁,f is −0.61 C/m² for a stretch along (x, y, z) = (0.23, −0.61, 0.76), against −0.21 for one across that. Of the −0.61, +0.07 comes from the electrons with the atoms held, and −0.68 from the atoms' shifts, to which the vibration at 211 cm⁻¹ (66% Y and 32% O, by kinetic energy) gives −0.37. The harvesting figure e₃₁,f²/ε is up to 2.9 GPa, with the normal along (x, y, z) = (0.00, 0.81, 0.59), where the film's relative permittivity is 14.5.", "In size, the largest longitudinal d is 13.3 pC/N, along c. The largest voltage coefficient g of a plate with electrodes on its faces, which is d over the free crystal's permittivity, both along its normal, is 78.8 mV m/N, along c. The largest shear coefficient of any cut is 11.1 pC/N in size, with the field along (x, y, z) = (−0.57, 0.00, 0.82), and the shear in a plane that contains the field. The hydrostatic coefficient, which is the polarisation that an equal pressure on all sides gives, is 13.4 pC/N in size. For a field along the polar axis, in whichever sense gives the larger result, the least of the three principal strain coefficients is 0.0 pC/N. That is no further from zero than its error of 0.8 pC/N, so its sign isn't settled."]}, "run_times": {"this_property": ["r²SCAN DFPT Γ-point phonons, permittivity and Born charges with their ground state (10 atoms, 196 k-points, further k-points of its own for the field's response): 59 s on 16 vCPUs (Intel Xeon).", "r²SCAN single point with Berry-phase polarisation, 3 runs (10 atoms, 6×6×6 k-mesh): 23 to 55 s each on 4 vCPUs (Intel Xeon), summing to 2.2 min.", "r²SCAN single point with Berry-phase polarisation, 2 runs (10 atoms, 6×6×6 k-mesh): 18 to 20 s each on 16 vCPUs (Intel Xeon).", "Together these used 35 vCPU-minutes."]}}